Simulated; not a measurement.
{"formula": "BiCuF6", "space_group": "Fm-3m", "property": "magnetic ground state among collinear orders", "method": {"name": "r²SCAN+U (U = 3 eV on Cu)", "program": "dft", "known_error": "It can choose the wrong order, or give one to a crystal that really has none, and on three antiferromagnets of divalent Cu in our tests, r²SCAN with a U made the strongest coupling 1.3 to 1.9 times the measured one. Its competing phases and elements may have used any of our builds. Put on one zero, their energies agreed within 0.13 meV per atom in nine of ten, but about one magnetic run in fifty ended in another state."}, "notes": ["The moments are spins alone, and a site's is that within a sphere whose radius is about 0.4 of its atom's shortest bond.", "The values with spin–orbit coupling rest on a further run, with no atom moved and the spins started along c. All the others leave it out.", "In our tests on five chlorides and bromides, the gap in r²SCAN with a U was up to 1.5 eV too narrow. We have tested no fluoride, whose gap may be several eV too narrow.", "Where Cu is beyond divalent, the gap and the moments can be false: r²SCAN with a U gave both to LaCuO₃, whose films are paramagnetic metals (Wang et al., arXiv:2504.07369, 2025)."], "caution": "Some of these results are doubtful; see the notes after them.", "structure": {"cell": {"a": 8.22}, "sites": [["Bi", "4a", 0, 0, 0], ["Cu", "4b", 0.5, 0.5, 0.5], ["F", "24e", 0.269, 0, 0]], "relaxed_in": "r²SCAN+U (U = 3 eV on Cu)", "starting_structure": "a calculated one from the Open Quantum Materials Database"}, "values": {"magnetic_order": "antiferromagnetic", "kind_of_order_is_decided_in_this_method": true, "net_moment_μB_per_formula_unit": 0.0, "site_moments_μB": {"Cu": [1.14, -1.14], "F": [0.09, -0.09]}, "with_spin_orbit": {"sizes_of_spin_moments_μB": {"Cu": 1.13}}, "without_it_on_the_same_k_points": {"sizes_of_spin_moments_μB": {"Cu": 1.14}}, "list_of_orders_from_another_structure_or_filling": [{"order": "parallel spins (0.8 μB on Cu)", "energy_meV_per_magnetic_atom": 0}, {"order": "spins opposed in half of the Cu–Cu pairs at 5.79 Å and all at 5.85 Å (0.9 μB on Cu)", "energy_meV_per_magnetic_atom": 1.5}, {"order": "an order that has the ground state's share of opposed spins among its nearest pairs (spins opposed in half of the Cu–Cu pairs at 5.79 Å and half at 5.85 Å)", "energy_meV_per_magnetic_atom": 16.7}, {"order": "spins opposed in half of the Cu–Cu pairs at 5.79 Å and 3/4 at 5.85 Å (0.9 μB on Cu)", "energy_meV_per_magnetic_atom": 18.1}, {"order": "spins opposed in all of the Cu–Cu pairs at 5.79 Å and none at 5.85 Å (0.8 μB on Cu)", "energy_meV_per_magnetic_atom": 60}]}, "ground_state": {"method": "r²SCAN+U", "program": "dft", "energy_above_hull_meV_per_atom": 49}, "notes_on_the_results": {"notes": ["By their coarse meshes of k-points, the list's energies can be several meV off.", "The runs in the list of orders may have had another structure, spin state or filling of the orbitals than the ground state, so their energies needn't measure the coupling of its spins.", "Spins are opposed in half of the Cu–Cu pairs at 5.81 Å and in all at 8.22 Å. The spins form alternating (111) layers, 4.7 Å apart.", "This is the lowest state found from seven collinear starts and from another calculation's result. The list's distances and energies, per Cu, are from rougher runs with fewer k-points, on the structure relaxed from parallel spins. With the two compared states relaxed and with the full k-points, this state lies 102 meV per Cu below parallel spins. The two may differ in their structure, moments or orbitals as well as their order, so that needn't be a coupling of the spins, and the lead may be smaller. The list leaves out the state without moments, which lies at +535.", "The search for the ground state also went on from the structure and moments of another calculation of this crystal, which had ended lower than its usual starts, and whose times aren't counted here."]}}